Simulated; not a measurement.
{"formula": "CdTe", "space_group": "F-43m", "property": "a dopant's or impurity's charge states, levels and formation energy", "of": {"defect": "Ca on Cd's site"}, "series": ["Guests on Cd's site in CdTe (F-43m)", "Ca on Cd's site in different crystals"], "results": {"r²SCAN+rVV10": {"method": {"name": "r²SCAN+rVV10 supercell at one k-point, searched from several starting structures in PBEsol, corrected for its size, and set against HSE06's band edges, with the energies of the states that are stable or nearly so from a larger supercell of 128 atoms at four k-points", "program": "VASP 6.6.1 for the supercells and the alignment of the band edges, and our DFT code for the host's permittivities, gap in HSE06 and competing phases, with our own scripts for the search, the relaxations and the size correction", "known_error": "As it's run here, against 16 measured levels of s and p elements on a site (12 in Si or Ge), this method was 0.09 eV off on average, or 7% of the gap (34% at worst), where guessing mid-gap is 31% off. That passed our mark. It gave no value for 2 more. The tests of the method as it's run here weren't blind: the calculation, and our rules for which values count, were refined after results on those cases had been seen, though nothing was fitted to them. Formation energies were checked only for 8 interstitial 3d metals in Si, and were 0.43 eV (16%) from measured ones on average, and mostly too low.", "formation_energies": "They are VASP's, all lowered by 0.03 eV, which is our DFT code's difference from it on single points at a charge of 0, each with its own elements. That is because VASP's PAW files here are lighter."}, "values": {"host_band_gap_in_HSE06_eV": 1.57, "stable_charges": [0], "transition_levels": [], "formation_energy_with_fermi_level_at_valence_band_top_eV": {"0": 0.93}, "formation_energy_with_fermi_level_in_mid_gap_eV": 0.93, "growth_for_these_energies": {"favours_the_defect": "most", "chemical_potentials_from_elements_at_0_K_eV": {"Ca": -2.79, "Cd": 0.0}, "in_equilibrium_with": ["solid CaTe from the Materials Project"]}}, "bader_charges": {"method": "Bader's partition of r²SCAN+rVV10's density in our DFT code, on VASP's structures and spins, in units of e. They are usually much smaller than formal charges.", "by_the_cell's_charge": {"0": {"guest": 1.46, "atom_that_it_replaces": 0.61, "nearest_neighbours": [{"element": "Te", "count": 4, "mean_charge": -0.82, "in_the_perfect_crystal": -0.61}]}}}, "second_code": {"method": "Our DFT code repeated the stable states in r²SCAN+rVV10 as single points on VASP's structures and spins, with its own PAW files and its own energies of the elements. It then searched each for a lower electronic state, with the spin free and the atoms held. The structures, the band edges, any change in a larger supercell and any hydrogen-like estimate are taken from the first calculation, so those aren't checked.", "formation_energy_from_the_elements_in_mid_gap": {"VASP_eV": -1.84, "dft_eV": -1.87, "difference_as_percent": -1.4}, "search_by_charge": {"0": "It found no state more than 0.05 eV lower."}}}, "HSE06": {"method": {"name": "HSE06 supercell at one k-point, with the atoms relaxed from where r²SCAN+rVV10 left them after a search in PBEsol, and corrected for its size, with r²SCAN+rVV10's changes of energy in a larger supercell of 128 atoms at four k-points", "program": "Our DFT code, after the semilocal runs in VASP 6.6.1, with our own scripts for the search, the relaxations and the size correction", "known_error": "As it's run here, against 18 measured levels of s and p elements on a site (13 in Si or Ge), this method was 0.08 eV off on average, or 9% of the gap (36% at worst), and mostly too high, where guessing mid-gap is 32% off. That passed our mark. The tests of the method as it's run here weren't blind: the calculation, and our rules for which values count, were refined after results on those cases had been seen, though nothing was fitted to them."}, "values": {"host_band_gap_eV": 1.57, "stable_charges": [0], "transition_levels": []}}, "DD-RSH-CAM": {"method": {"name": "DD-RSH-CAM supercell at one k-point, with the atoms relaxed from where r²SCAN+rVV10 left them after a search in PBEsol, and corrected for its size, with r²SCAN+rVV10's changes of energy in a larger supercell of 128 atoms at four k-points", "program": "Our DFT code, after the semilocal runs in VASP 6.6.1, with our own scripts for the search, the relaxations and the size correction", "known_error": "As it's run here, against 16 measured levels of s and p elements on a site (13 in Si or Ge), this method was 0.10 eV off on average, or 10% of the gap (42% at worst), and mostly too high, where guessing mid-gap is 31% off. That passed our mark. It gave no value for 2 more. The tests of the method as it's run here weren't blind: the calculation, and our rules for which values count, were refined after results on those cases had been seen, though nothing was fitted to them."}, "values": {"host_band_gap_eV": 1.96, "stable_charges": [0], "transition_levels": []}}}, "formation_energy_from_the_elements_in_mid_gap": {"about": "The guest comes from its element at 0 K, and any atom that it replaces returns to its own, so no compound limits their chemical potentials. The Fermi level is in the middle of HSE06's gap, and each method has its own lowest charge there. The elements have r²SCAN's structures and magnetic orders in each method, but for weak moments and moves worth under 0.05 eV, and any change that r²SCAN found in a larger supercell is added in each. Unless it's noted otherwise, the r²SCAN and rev-vdW-DF2 values are VASP's, shifted by our DFT code's difference from it on single points in r²SCAN. The HSE06 value comes from the same code and supercells as its levels, with no dispersion forces. The rev-vdW-DF2 value comes from single points in VASP on r²SCAN's structures and spins, at each charge within 0.5 eV of the lowest in r²SCAN. HSE06's and rev-vdW-DF2's formation energies haven't been checked against measurements.", "r²SCAN+rVV10": {"program": "VASP, shifted towards our DFT code", "charge": 0, "energy_eV": -1.87}, "HSE06": {"program": "our DFT code", "charge": 0, "energy_eV": -1.66, "by_charge_with_fermi_level_at_valence_band_top_eV": {"0": -1.66}}, "rev-vdW-DF2": {"program": "VASP, shifted towards our DFT code", "charge": 0, "energy_eV": -1.7}, "agreement": {"on_the_sign": "they agree", "spread_eV": 0.21, "spread_as_percent_of_the_mean_size": 12}}, "explaining_quantities": {"about": "These are for the first supercell, and the charges that came out stable, except those whose energy is only an estimate. Each functional relaxes from the last one's structure, and stops once it's predicted to gain under 8 meV more (16 in r²SCAN, after its first step), so distances may be a few hundredths of an Å off its own minimum, or still the last one's. One k-point can split bonds that should be equal, by as much as 6% for a soft centre in a narrow gap, and so a splitting of that size doesn't show a real distortion. A guest's move off its site may be false too. Orbitals are Kohn–Sham ones at the supercell's one k-point, which misses the band edges, and count from that functional's own valence-band top with no correction for the cell's charge, so they aren't transition levels. The nearest atoms needn't all be bonded.", "host_band_edges_on_r²SCAN+rVV10's_structure_with_the_mean_potentials_aligned": {"r²SCAN+rVV10": {"valence_band_top_eV": 0.0, "conduction_band_bottom_eV": 1.17}, "HSE06": {"valence_band_top_eV": -0.25, "conduction_band_bottom_eV": 1.32}}, "host_static_permittivity_in_r²SCAN_principal_values": [10.4, 10.4, 10.4], "r²SCAN+rVV10": {"moments_and_shares": "within VASP's atomic spheres", "nearest_atoms_of_the_replaced_atom_Å": {"Te": [2.81, 2.82, 2.83, 2.83]}, "by_charge": {"0": {"no_atom_moved_in_this_functional": true, "nearest_atoms_Å": {"Te": [2.98, 2.98, 2.99, 2.99]}, "guest_off_its_site_Å": 0.07, "largest_move_of_a_host_atom_Å": 0.19, "the_cell's_moment_μB": 0, "highest_filled_orbital": {"eV": -0.09, "percent_on_the_guest": 1}, "lowest_empty_orbital": {"eV": 2.13, "percent_on_the_guest": 0}}}}, "HSE06": {"moments_and_shares": "Hirshfeld's and Voronoi's, in our DFT code", "nearest_atoms_of_the_replaced_atom_Å": {"Te": [2.81, 2.82, 2.83, 2.83]}, "by_charge": {"0": {"no_atom_moved_in_this_functional": true, "nearest_atoms_Å": {"Te": [2.98, 2.98, 2.99, 2.99]}, "guest_off_its_site_Å": 0.07, "largest_move_of_a_host_atom_Å": 0.19, "the_cell's_moment_μB": 0, "highest_filled_orbital": {"eV": -0.12, "percent_on_the_guest": 1}, "lowest_empty_orbital": {"eV": 2.58, "percent_on_the_guest": 1}}}}, "DD-RSH-CAM": {"moments_and_shares": "Hirshfeld's and Voronoi's, in our DFT code", "nearest_atoms_of_the_replaced_atom_Å": {"Te": [2.81, 2.82, 2.83, 2.83]}, "by_charge": {"0": {"no_atom_moved_in_this_functional": true, "nearest_atoms_Å": {"Te": [2.98, 2.98, 2.99, 2.99]}, "guest_off_its_site_Å": 0.07, "largest_move_of_a_host_atom_Å": 0.19, "the_cell's_moment_μB": 0, "highest_filled_orbital": {"eV": -0.13, "percent_on_the_guest": 1}, "lowest_empty_orbital": {"eV": 2.97, "percent_on_the_guest": 1}}}}}, "structure": {"host": {"relaxed_in": "r²SCAN+rVV10", "relaxed_by": "our DFT code", "cell": {"a": 6.517}, "sites": [["Cd", "4a", 0, 0, 0], ["Te", "4c", 0.25, 0.25, 0.25]], "starting_structure": "a measured one from the Crystallography Open Database"}, "defect_in_r²SCAN+rVV10": {"supercell_vectors_Å": [[9.775, 0.0, -9.775], [0.0, 9.775, -9.775], [9.775, 9.775, 0.0]], "the_16_nearest_atoms_from_the_guest_by_charge_Å": {"0": [["Te", -1.73, -1.67, 1.76], ["Te", 1.76, -1.67, -1.73], ["Te", -1.7, 1.78, -1.7], ["Te", 1.7, 1.77, 1.7], ["Cd", -3.28, -3.22, 0.01], ["Cd", 0.02, -3.22, -3.28], ["Cd", 3.31, -3.21, 0.03], ["Cd", 0.02, -3.21, 3.31], ["Cd", -3.27, 0.07, -3.27], ["Cd", 3.29, 0.09, 3.29], ["Cd", 3.31, 0.09, -3.28], ["Cd", -3.29, 0.09, 3.3], ["Cd", 0.02, 3.36, -3.27], ["Cd", -3.27, 3.36, 0.01], ["Cd", -0.01, 3.35, 3.28], ["Cd", 3.28, 3.36, 0.01]]}}}, "notes": {"on all the methods": ["Charges from +2 to −2 were calculated, in a supercell of 54 atoms whose images lie 13.8 Å apart. There, at one mean-value k-point, away from Γ, VASP relaxed 22 defect structures with PBEsol, and then, with r²SCAN+rVV10, the best at each charge that the defect held. A relaxation stops, often at its first step in the second functional, once it is predicted to gain under 4 meV more in the first or 8 meV in the second (16 after its first step), and that gain is counted. One that runs out of steps may have up to 50 meV left. The size correction (after Kumagai and Oba) uses a static permittivity of 10.4. Of the structures in PBEsol, 4 began from random distortions, at a charge of 0. Where PBEsol left other forms near the best there, the lowest few were relaxed in r²SCAN+rVV10 too. Last, one in PBEsol began from the best structure of a nearby charge. That stage found no clearly lower state that is counted.", "At a charge of 0, it has 4 Te at 2.98 Å, where Cd had 4 Te at 2.82 Å.", "An electron that might trap itself beside it wasn't sought.", "Only the nearest neighbours are listed, so longer bonds may be left out.", "Every value leaves out spin–orbit coupling, which in r²SCAN+rVV10 narrows the host's gap by 0.26 eV (22%).", "The host was relaxed with its symmetry kept. On a coarser k-mesh that both codes took, VASP's gap with the supercell's PAW files differs from our DFT code's in HSE06 by −0.092 eV (−5.8%), and in DD-RSH-CAM by −0.060 eV (−3.1%). The conduction-band bottom is set by our DFT code's gap, so depths below it from VASP's cells would change by as much against VASP's own.", "DD-RSH-CAM's share of exact exchange comes from the electronic permittivity in r²SCAN, and wasn't made self-consistent. Fitted to the screening in the random-phase approximation on r²SCAN's bands, its inverse range is 1.14 Å⁻¹.", "The search can still miss a lower structure. In 91 settled defects of a random sample, twelve further random starting structures at each charge that they held lowered the least energy at some Fermi level by over 0.1 eV in 11, in r²SCAN's first supercell. The median of those falls was 0.4 eV (17% of the gap), and the largest 1.9 eV. Counting unstable charges too, 27 of 424 states fell by over 0.1 eV. This record's values include no such further random structures.", "To scale any error here, 0.1 eV is 6.3% of this crystal's gap in HSE06. The tests and other runs of ours that the methods' notes cite mostly used earlier builds of the programs."], "on r²SCAN+rVV10": ["Aligned by the mean electrostatic potential, HSE06's valence-band top lies 0.25 eV below r²SCAN+rVV10's, and its conduction-band bottom 0.15 eV above r²SCAN+rVV10's, whose gap is 1.17 eV with the supercell's settings. Unless it is said below, a deep level stays put while those edges move, so its depth changes by that edge's shift.", "With r²SCAN+rVV10, VASP also relaxed the states that are stable or nearly so in a larger supercell, of 128 atoms whose images lie 18.4 Å apart, and corrected them likewise. That changed their energies by −0.02 eV at 0. In that cell they and the perfect crystal were last relaxed with four k-points in place of one, which by itself changed their energies by up to 0.01 eV. The results include those changes, while the structures are the first cell's. Any other charge takes the change of the nearest one that was repeated. Counting from the valence-band top, the first cell alone gave no level in the gap.", "The defect is neutral at every Fermi level, with no level in the gap. No positive state was found to be stable in the gap (though the crossing (+2/0) lies only 0.29 eV inside the valence band).", "At a charge of +2 it or the atoms near it can rearrange, but the best such structure that was found misses being stable by 0.58 eV where it comes nearest: it has 6 Te at 3.05 to 3.44 Å and 3 Cd at 3.37 to 3.49 Å, where Cd had 4 Te at 2.82 Å (of which 1 Te is now 4.25 Å away), and lies 2.3 Å off the site, and 2 Te atoms have moved 0.8 to 1.1 Å off their sites, and two Te have formed a bond of 2.81 Å.", "The chemical potentials rest on energies at 0 K in r²SCAN+rVV10, by our DFT code, of the elements, the host and any competing phases, each relaxed within its symmetry and searched for lower magnetic states in small cells. Those phases were picked from lists of known and predicted crystals by earlier calculations and learned potentials' estimates, so one may have been missed. Unmeasured cells that seem to be only the host with a little of the guest weren't counted.", "The formation energy depends only on the difference between the two chemical potentials, and other pairs may give the same."], "on HSE06": ["Our DFT code then relaxed the perfect cell and two of the defect's structures in HSE06, on the same lattice but without dispersion forces. The perfect cell's atoms hardly moved. The valence-band top is the perfect cell's highest level, moved by HSE06's step from its k-point to the true top, and the gap of 1.6 eV is HSE06's by our DFT code.", "At each structure's end our DFT code searched for a lower electronic state, with the net spin free. The atoms were held in that search, so it can miss a state that is lower only once they have moved. For the states that count it found none more than 0.03 eV lower.", "With r²SCAN+rVV10, VASP also relaxed the states that are stable or nearly so in a larger supercell, of 128 atoms whose images lie 18.4 Å apart, and corrected them likewise. That changed their energies by −0.02 eV at 0. In that cell they and the perfect crystal were last relaxed with four k-points in place of one, which by itself changed their energies by up to 0.01 eV. HSE06 wasn't run in that cell, and its energies at those charges are given the same changes. Any other charge takes the change of the nearest one that was repeated.", "The defect is neutral at every Fermi level, with no level found in the gap. No positive state was found to be stable in the gap (though the crossing (+2/0) lies only 0.29 eV inside the valence band). No negative state was found to be stable in the gap.", "Counting from the valence-band top, the study from r²SCAN+rVV10's energies, in the same gap, has no level in the gap.", "At a charge of +2 it can rearrange, but the best such structure that was found misses being stable by 0.58 eV where it comes nearest: it has 6 Te at 3.04 to 3.45 Å and 3 Cd at 3.38 to 3.53 Å, where Cd had 4 Te at 2.82 Å (of which 1 Te is now 4.26 Å away), and lies 2.3 Å off the site, and 2 Te atoms have moved 0.8 to 1.1 Å off their sites, and two Te have formed a bond of 2.77 Å.", "The defect's own relaxation in HSE06 gained 0.02 eV at +2 and 0.00 eV at 0."], "on DD-RSH-CAM": ["Our DFT code then relaxed the perfect cell and two of the defect's structures in DD-RSH-CAM, on the same lattice but without dispersion forces. The perfect cell's atoms hardly moved. The valence-band top is the perfect cell's highest level, moved by DD-RSH-CAM's step from its k-point to the true top, and the gap of 2.0 eV is DD-RSH-CAM's by our DFT code. DD-RSH-CAM's share of exact exchange falls from 100% at short range to 13% at long range, which is the inverse of the crystal's electronic permittivity, and is half way between at 0.4 Å.", "At each structure's end our DFT code searched for a lower electronic state, with the net spin free. The atoms were held in that search, so it can miss a state that is lower only once they have moved. For the states that count it found none more than 0.03 eV lower.", "With r²SCAN+rVV10, VASP also relaxed the states that are stable or nearly so in a larger supercell, of 128 atoms whose images lie 18.4 Å apart, and corrected them likewise. That changed their energies by −0.02 eV at 0. In that cell they and the perfect crystal were last relaxed with four k-points in place of one, which by itself changed their energies by up to 0.01 eV. DD-RSH-CAM wasn't run in that cell, and its energies at those charges are given the same changes. Any other charge takes the change of the nearest one that was repeated.", "The defect is neutral at every Fermi level, with no level found in the gap. No positive state was found to be stable in the gap (though the crossing (+2/0) lies only 0.12 eV inside the valence band). No negative state was found to be stable in the gap.", "Counting from the valence-band top, the study from r²SCAN+rVV10's energies, in HSE06's gap of 1.6 eV, has no level in the gap.", "At a charge of +2 it can rearrange, but the best such structure that was found misses being stable by 0.25 eV where it comes nearest: it has 6 Te at 3.04 to 3.42 Å and 3 Cd at 3.39 to 3.52 Å, where Cd had 4 Te at 2.82 Å (of which 1 Te is now 4.23 Å away), and lies 2.3 Å off the site, and 2 Te atoms have moved 0.8 to 1.1 Å off their sites, and two Te have formed a bond of 2.76 Å.", "The defect's own relaxation in DD-RSH-CAM gained 0.02 eV at +2 and 0.00 eV at 0."]}, "run_times": ["HSE06 single point, with a search for lower states, in our DFT code (54 atoms): 442 s on 8 vCPUs (AMD EPYC).", "HSE06 relaxation, with a search for lower states, in our DFT code, 3 runs (54 atoms): 151 to 562 s each on 8 vCPUs (AMD EPYC, Intel Xeon).", "HSE06 band edges of the host in our DFT code (2 atoms): 4 s on 16 vCPUs (AMD EPYC).", "DD-RSH-CAM single point, with a search for lower states, in our DFT code (54 atoms): 529 s on 8 vCPUs (AMD EPYC).", "DD-RSH-CAM relaxation, with a search for lower states, in our DFT code, 3 runs (54 atoms): 184 to 626 s each on 8 vCPUs (AMD EPYC, Intel Xeon).", "DD-RSH-CAM band edges of the host in our DFT code (2 atoms): 7 s on 16 vCPUs (AMD EPYC).", "HSE06 single point of a reference in our DFT code, 2 runs (1 to 2 atoms): 12 to 17 s each on 8 vCPUs (AMD EPYC).", "r²SCAN+rVV10 single point, with a search for lower states, in our DFT code, 2 runs (54 atoms): 55 to 166 s each on 8 vCPUs (AMD EPYC, Intel Xeon).", "r²SCAN+rVV10 single point of a reference in our DFT code, 2 runs (1 to 2 atoms): 3 to 4 s each on 8 vCPUs (AMD EPYC)."]}